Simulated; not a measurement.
{"formula": "ZnCN3H6I3", "space_group": "P1", "property": "orbital make-up of the electronic states", "method": {"name": "r²SCAN+rVV10, with Löwdin's projections of the states", "program": "our DFT code", "known_error": "In our tests on 61 crystals, our DFT code and VASP agreed within 0.05 eV on a centre and 1 point on a share nine times in ten, but another choice of orbitals often changes a share by 10 to 60% of itself, and typically moves a centre by 0.1 eV, or by 0.3 for an early metal's d and 0.7 for a metal's p."}, "notes": ["Our DFT code projects the states on free atoms' orbitals, made orthogonal by Löwdin's method, and our own script averages over energy, so counts and shares are approximate.", "A shell's centre is the mean energy of the middle 80% of its filled states, over all its element's atoms, and its marks are the means around their 10% and 90% points. Its count includes its share of the bonds, so a formally empty shell has one too.", "In our tests against measurement (in arXiv:1505.05245 and arXiv:2007.11150), r²SCAN put the d states of Zn and Cd 1.6 to 3.2 eV too high.", "Energies are from the valence-band top, and states are counted down to −12 eV, or −17 for Zn 3d. A shell may have gaps between its marks, so its centre is a mean and needn't be a level. Weight in a distant band can pull a mark far out, and the centre too.", "The shares of the highest filled and the lowest empty state are means over any states that are degenerate with them. Those within 0.3 eV can differ, since a flatter band nearby can outweigh that state.", "These states are calculated without spin–orbit coupling, which would split I 5p.", "The remaining notes are on the crystal's structure and ground state.", "The gap in r²SCAN+rVV10 is typically 20 to 30% too narrow, by our tests.", "With spin–orbit coupling a gap in r²SCAN+rVV10 is usually too narrow, so it needn't be nearer the real one than the gap without."], "caution": "Some of these results are doubtful; see the notes after them.", "values": {"filled_shells": {"Zn 3d": {"electrons_per_atom": 10.0, "centre_eV": -6.3, "lower_mark_eV": -6.4, "upper_mark_eV": -6.2}, "C 2p": {"electrons_per_atom": 1.8, "centre_eV": -7.41, "lower_mark_eV": -9.9, "upper_mark_eV": -5.8}, "N 2p": {"electrons_per_atom": 4.2, "centre_eV": -6.26, "lower_mark_eV": -10.6, "upper_mark_eV": -1.7}, "H 1s": {"electrons_per_atom": 0.5, "centre_eV": -8.53, "lower_mark_eV": -11.5, "upper_mark_eV": -7.0}, "I 5p": {"electrons_per_atom": 5.6, "centre_eV": -1.47, "lower_mark_eV": -3.3, "upper_mark_eV": -0.5}}, "shares_within_0.3_eV_of_the_valence_band_top_percent": {"I 5p": 97, "N 2p": 1, "Zn 3d": 1, "the rest": 1}, "shares_within_0.3_eV_of_the_conduction_band_bottom_percent": {"I 5p": 26, "H 1s": 2, "the rest": 72}, "shares_of_the_highest_filled_state_percent": {"I 5p": 97, "N 2p": 1, "Zn 3d": 1}, "shares_of_the_lowest_empty_state_percent": {"I 5p": 24, "H 1s": 2, "the rest": 74}}, "structure": {"cell": {"a": 4.183, "b": 7.843, "c": 7.665, "alpha": 81.76, "beta": 93.23, "gamma": 89.77}, "sites": [["Zn", "1a", 0, 0, 0], ["C", "1a", 0.4574, 0.5697, 0.5632], ["N", "1a", 0.3345, 0.5212, 0.7185], ["N", "1a", 0.5244, 0.7341, 0.5116], ["N", "1a", 0.5162, 0.4526, 0.4596], ["H", "1a", 0.4444, 0.8281, 0.5763], ["H", "1a", 0.3097, 0.6036, 0.8069], ["H", "1a", 0.2702, 0.3973, 0.7525], ["H", "1a", 0.6155, 0.7695, 0.3927], ["H", "1a", 0.589, 0.4894, 0.3367], ["H", "1a", 0.4929, 0.3259, 0.5034], ["I", "1a", 0.0223, 0.0804, 0.6635], ["I", "1a", -0.0317, 0.6732, 0.0913], ["I", "1a", 0.5146, 0.1459, 0.1402]], "relaxed_in": "r²SCAN+rVV10", "starting_structure": "a calculated one from the Alexandria database"}, "ground_state": {"method": "r²SCAN+rVV10", "program": "our DFT code", "energy_above_hull_meV_per_atom": 18, "magnetic_order": "none"}, "notes_on_the_results": {"notes": ["What a shell has below the lowest energy that is counted, as in the 2s bands of N, O and F, is left out, so its count can be short. That limit may run through a band here, so the marks and centres of N 2p and H 1s may depend on it.", "The rest of the states lies in shells that aren't named, such as most elements' outer s, or in no orbital, as between the atoms. At the conduction-band bottom it is so large that the named shells are a poor description. Most metals' empty p shells aren't projected on, so their neighbours' counts and shares take in part of that weight.", "The remaining notes are on the crystal's structure and ground state.", "The crystal's relaxation moved far from the starting structure."]}, "run_times": {"this_property": ["Our DFT code, r²SCAN+rVV10 single point with density of states (14 atoms, 96 k-points, 728-point k-mesh for the density of states): 1.7 min on 16 vCPUs (Intel Xeon)."]}}